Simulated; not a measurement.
{"series": "Core levels after adsorption of the dimethylaminosilanes on bare β-Si₃N₄(0001)", "what_changes": "the number of amino groups", "about": "These values are gathered from the members' own records, and the series may have further members that aren't given here. A pair of members is compared in the methods that have both. The methods disagree on it if two put it in opposite orders, each by more than any stated margin, and it's otherwise too close to tell if one is within that margin. Signs are counted likewise. A percentage is null where the mean size is within the margin. Agreement between methods doesn't show that they're right.", "quantities": [{"quantity": "Si 2p3/2 binding energy from the clean face's vacuum level, in eV", "methods_and_checks": ["Plane-wave PAW DFT in VASP 6.6.1, as the difference of total energies with and without a core hole, corrected on a surface for the hole's periodic images. Each functional takes the same structure, which r²SCAN+rVV10 in our DFT code relaxed, mostly from a learned potential's proposal. Each element's binding energies are tied to one measured line, so the functionals' agreement on their size shows little, and it's their changes between members that test them. The runs have a frozen core, and on our test molecules r²SCAN's 2p shifts of Al, Si, P and S were on average 6 to 7% larger than all-electron PySCF's, by up to 0.6 eV, and some metals' were off by as large a share or more. A small shift whose initial- and final-state parts nearly cancel can be off by a larger one. A member with unlike atoms of an element gives the sort that its note names. Unless the quantity names an element, that atom can be of another element from one member to the next, as the one that binds comes first. Outside metals each face has its own zero, its vacuum level, so a change of binding energy between faces includes that of their potentials, and spectra wouldn't show it as it stands. Members can differ in their site and coverage, and their own records have the known errors."], "members": [{"member": "SiH4", "note": "2p3/2 of Si in SiH4, bonded to 4 H; its sort is unchecked against measurements", "r²SCAN": 106.73, "HSE06": 106.89, "PBEsol": 106.6}, {"member": "SiH(NMe2)3", "note": "2p3/2 of Si in SiH(NMe2)3, bonded to H and 3 N, and to N of the surface; its sort is unchecked against measurements", "r²SCAN": 107.37, "HSE06": 107.45, "PBEsol": 107.23}], "agreement": {"margin": 0.1, "all methods": {"on_each_member's_sign": {"agree": 2, "disagree": 0}, "on_each_pair's_order": {"agree": 1, "disagree": 0}}, "HSE06 against r²SCAN": {"on_each_member's_sign": {"agree": 2, "disagree": 0}, "on_each_pair's_order": {"agree": 1, "disagree": 0}, "mean_difference": 0.12, "mean_absolute_difference_as_percent_of_the_mean_size": 0.1, "mean_absolute_difference_in_changes_between_members_as_percent_of_their_mean_size": 12.5}, "PBEsol against r²SCAN": {"on_each_member's_sign": {"agree": 2, "disagree": 0}, "on_each_pair's_order": {"agree": 1, "disagree": 0}, "mean_difference": -0.135, "mean_absolute_difference_as_percent_of_the_mean_size": 0.1, "mean_absolute_difference_in_changes_between_members_as_percent_of_their_mean_size": 1.6}}}, {"quantity": "shift of the named atom's line from the free molecule's, in eV", "methods_and_checks": ["Plane-wave PAW DFT in VASP 6.6.1, as the difference of total energies with and without a core hole, corrected on a surface for the hole's periodic images. Each functional takes the same structure, which r²SCAN+rVV10 in our DFT code relaxed, mostly from a learned potential's proposal. Each element's binding energies are tied to one measured line, so the functionals' agreement on their size shows little, and it's their changes between members that test them. The runs have a frozen core, and on our test molecules r²SCAN's 2p shifts of Al, Si, P and S were on average 6 to 7% larger than all-electron PySCF's, by up to 0.6 eV, and some metals' were off by as large a share or more. A small shift whose initial- and final-state parts nearly cancel can be off by a larger one. A member with unlike atoms of an element gives the sort that its note names. Unless the quantity names an element, that atom can be of another element from one member to the next, as the one that binds comes first. Outside metals each face has its own zero, its vacuum level, so a change of binding energy between faces includes that of their potentials, and spectra wouldn't show it as it stands. Members can differ in their site and coverage, and their own records have the known errors."], "members": [{"member": "SiH4", "note": "2p3/2 of Si in SiH4, bonded to 4 H; counted from free SiH4's Si bonded to 4 H; its sort is unchecked against measurements", "r²SCAN": -0.37, "HSE06": -0.21, "PBEsol": -0.5}, {"member": "SiH(NMe2)3", "note": "2p3/2 of Si in SiH(NMe2)3, bonded to H and 3 N, and to N of the surface; counted from free SiH(NMe2)3's Si bonded to H and 3 N; its sort is unchecked against measurements", "r²SCAN": 1.21, "HSE06": 1.24, "PBEsol": 1.14}], "agreement": {"margin": 0.1, "all methods": {"on_each_member's_sign": {"agree": 2, "disagree": 0}, "on_each_pair's_order": {"agree": 1, "disagree": 0}}, "HSE06 against r²SCAN": {"on_each_member's_sign": {"agree": 2, "disagree": 0}, "on_each_pair's_order": {"agree": 1, "disagree": 0}, "mean_difference": 0.095, "mean_absolute_difference_as_percent_of_the_mean_size": 12.0, "mean_absolute_difference_in_changes_between_members_as_percent_of_their_mean_size": 8.2}, "PBEsol against r²SCAN": {"on_each_member's_sign": {"agree": 2, "disagree": 0}, "on_each_pair's_order": {"agree": 1, "disagree": 0}, "mean_difference": -0.1, "mean_absolute_difference_as_percent_of_the_mean_size": 12.7, "mean_absolute_difference_in_changes_between_members_as_percent_of_their_mean_size": 3.8}}}, {"quantity": "shift from the substrate's own line, of a surface atom that the species has changed, in eV", "methods_and_checks": ["Plane-wave PAW DFT in VASP 6.6.1, as the difference of total energies with and without a core hole, corrected on a surface for the hole's periodic images. Each functional takes the same structure, which r²SCAN+rVV10 in our DFT code relaxed, mostly from a learned potential's proposal. Each element's binding energies are tied to one measured line, so the functionals' agreement on their size shows little, and it's their changes between members that test them. The runs have a frozen core, and on our test molecules r²SCAN's 2p shifts of Al, Si, P and S were on average 6 to 7% larger than all-electron PySCF's, by up to 0.6 eV, and some metals' were off by as large a share or more. A small shift whose initial- and final-state parts nearly cancel can be off by a larger one. A member with unlike atoms of an element gives the sort that its note names. Unless the quantity names an element, that atom can be of another element from one member to the next, as the one that binds comes first. Outside metals each face has its own zero, its vacuum level, so a change of binding energy between faces includes that of their potentials, and spectra wouldn't show it as it stands. Members can differ in their site and coverage, and their own records have the known errors."], "members": [{"member": "SiH4", "note": "2p3/2 of surface Si bonded to 3 N and H; its sort is unchecked against measurements", "r²SCAN": 0.11, "HSE06": 0.19, "PBEsol": 0.09}, {"member": "SiH(NMe2)3", "note": "2p3/2 of surface Si bonded to 3 N, and to N of the species; the mean of 1 at 0.08 and 1 at 0.72 in r²SCAN; its sort is unchecked against measurements", "r²SCAN": 0.4, "HSE06": 0.43, "PBEsol": 0.38}], "agreement": {"margin": 0.1, "all methods": {"on_each_member's_sign": {"agree": 1, "disagree": 0, "too_close_to_tell": 1}, "on_each_pair's_order": {"agree": 1, "disagree": 0}}, "HSE06 against r²SCAN": {"on_each_member's_sign": {"agree": 2, "disagree": 0}, "on_each_pair's_order": {"agree": 1, "disagree": 0}, "mean_difference": 0.055, "mean_absolute_difference_as_percent_of_the_mean_size": 21.6, "mean_absolute_difference_in_changes_between_members_as_percent_of_their_mean_size": 17.2}, "PBEsol against r²SCAN": {"on_each_member's_sign": {"agree": 1, "disagree": 0, "too_close_to_tell": 1}, "on_each_pair's_order": {"agree": 1, "disagree": 0}, "mean_difference": -0.02, "mean_absolute_difference_as_percent_of_the_mean_size": 7.8, "mean_absolute_difference_in_changes_between_members_as_percent_of_their_mean_size": 0.0}}}]}